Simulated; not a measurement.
{"step": "Si(CH3)3(OH)* → Si(CH3)3* + OH*", "face": "W(110)", "about": "Part of a network of reactions for the thermal atomic layer deposition of W on itself. The slab was cut from the crystal at rev-vdW-DF2's lattice (a = 3.172 Å), and is 6.7 Å thick, with its lowest 50% of atoms held. In rev-vdW-DF2's tests of this slab with Cl, CO and an adatom, a finer k-mesh than the energies' moved an energy of adsorption by up to 0.04 eV (2.1%), a wider cell (where the site was the same) by 0.010 eV (0.5%), and more held layers by 0.02 eV (0.8%), where the percentages are of those energies' mean size.", "method": "Plane-wave PAW DFT in our DFT code. rev-vdW-DF2 made the structures and vibrations, from starts that learned potentials proposed, and r²SCAN+rVV10, optB88-vdW and RPBE are single points on those structures. optB88-vdW is close kin to rev-vdW-DF2, so their agreement shows little, and RPBE has no dispersion, so it binds large fragments too weakly. A star marks what is adsorbed. Each fragment is alone in its cell on a clean face, where a film that grows is crowded and rough. Energies are electronic, with no zero-point energy unless they say so. The slab is W64, with its lowest 32 atoms held, in a cell of 1.14 nm² by 25 Å, with a dipole correction. Its k-mesh is 3×3 for structures and 3×3 for energies, which are extrapolated from a Gaussian smearing of 0.2 eV. Each energy had a search for lower electronic states. rev-vdW-DF2's also tested for a magnet, and the other methods have spin only where it found one. Wavenumbers are with the slab held still, so by the reduced mass the stretch of a bond to one of its atoms is too low, by up to about half where that atom is much the lighter. Reactants and products are each at their lowest found, and apart, from runs that aren't among those timed here. For a metal complex that any cycle doses, a whole silane, H2, O2, O3 and N2O, that is only among the forms in which it lands from the gas. Free molecules and solids were relaxed in rev-vdW-DF2 too, in cells and meshes of their own, and each method has one cutoff for them and the slab. Atoms count as bonded within 1.22 times the sum of their covalent radii plus 0.1 Å, and hollows of different stacking aren't told apart.", "search": "The learned potential PET-MAD began 18 scans and 40 guesses with the bonds half made, and refined the lowest, which it also tried at 24 other places. Another learned potential climbed from 32 copies of the lowest tops. DFT tried 4 of the lowest paths, and a lower one may exist. Moves between sites and conformers are taken to be faster than the step. One calculator jumped between all these structures, which is the likely cause of any warning on its trajectory's energy.", "known_errors": ["Against 15 barriers of small molecules on Ru, Rh, Ir and NiAl, derived from measurements (three are those of functionals that match molecular beams, one of them RPBE), the mean absolute error was 0.41 eV (46% of the mean size) in rev-vdW-DF2, 0.50 (55%) in r²SCAN+rVV10, 0.35 (39%) in optB88-vdW and 0.16 (18%) in RPBE. On average rev-vdW-DF2 put the 7 from the gas 0.56 eV (77%) too low, the 5 splittings on the surface 0.29 eV (31%) too low and the 3 recombinations 0.28 eV (22%) too high. In rev-vdW-DF2, 29 differences between them of over 0.2 eV (0.87 on average) were 58% off, and 86% had the right sign. So rev-vdW-DF2 missed our pass mark (0.2 eV and 25%, with differences under 50% off and 85% right in sign). RPBE met it. Trends between faces are barely tested. No measured case had a halogen, a precursor or a large ligand, or was on Mo or a silicide.", "A random 162 steps were searched again on PET-MAD alone, about three times as hard and from another seed. In rev-vdW-DF2 its top was over 0.1 eV lower (about 14% of a typical barrier) in 24, and that much higher in 11. Only 10 of the lower ones were converged saddles that lead to the products, and those were at most 0.5 eV lower.", "As a test of the program alone, VASP made r²SCAN+rVV10 single points on the same structures for 1099 steps of smaller fragments without spin. Its barriers differed from our DFT code's by a mean 0.004 eV (0.6% of their mean size), and by at most 0.03."], "outcome": "The top is a saddle that was converged on DFT's forces, with a negative curvature along its mode. DFT relaxations from its two sides gave the structures before and after it. Those could stop at 0.05 eV/Å, so either may be a shelf and no true minimum.", "top_above_the_reactants_eV": {"rev-vdW-DF2": 0.62, "r²SCAN+rVV10": 0.57, "optB88-vdW": 0.72, "RPBE": 1.03, "range": "0.46 eV, 63% of their mean size (0.15 eV without RPBE)"}, "top_above_the_free_molecule_eV": {"rev-vdW-DF2": -0.44, "r²SCAN+rVV10": -0.67, "optB88-vdW": -0.41, "RPBE": 0.85, "range": "1.52 eV, 257% of their mean size (0.26 eV without RPBE)", "signs": "differ, but only by RPBE's"}, "reaction_energy_eV": {"rev-vdW-DF2": -0.64, "r²SCAN+rVV10": -0.87, "optB88-vdW": -0.43, "RPBE": -0.07, "range": "0.80 eV, 159% of their mean size (0.44 eV without RPBE)", "signs": "agree"}, "rates": {"about": "By transition-state theory, at kT/h over the highest in free energy of the top and the two sides, with no tunnelling, diffusion or count of equivalent paths. Where two fragments meet, a constant is per site, and is to be multiplied by both coverages. The adsorbate's atoms vibrate harmonically on a rigid slab, with imaginary modes and those under 50 cm⁻¹ raised to that, which understates the entropy of what is loosely bound.", "°C": [200, 300, 400], "forward": {"rev-vdW-DF2_zero_point_change_to_the_top_eV": -0.03, "rev-vdW-DF2_prefactor_over_the_top_at_300_°C_per_s": "2.0e+11", "log10_rate_constant_per_s": {"rev-vdW-DF2": [5.1, 6.1, 6.9], "r²SCAN+rVV10": [5.6, 6.6, 7.3], "optB88-vdW": [4.0, 5.2, 6.1], "RPBE": [0.7, 2.5, 3.8], "range": [4.9, 4.1, 3.5], "range_without_RPBE": [1.6, 1.4, 1.2]}}, "backward": {"rev-vdW-DF2_zero_point_change_to_the_top_eV": 0.02, "rev-vdW-DF2_prefactor_over_the_top_at_300_°C_per_s": "1.3e+13", "log10_rate_constant_per_s": {"rev-vdW-DF2": [-0.5, 1.9, 3.6], "r²SCAN+rVV10": [-2.4, 0.3, 2.2], "optB88-vdW": [0.7, 2.9, 4.4], "RPBE": [1.2, 3.3, 4.7], "range": [3.6, 3.0, 2.5], "range_without_RPBE": [3.1, 2.6, 2.2]}}, "from_the_gas": {"about": "Of an ideal gas that is trapped at every collision, and then either leaves or takes this step, on 15 sites a nm².", "collisions_per_site_and_s_at_10_Pa": [8500.0, 7700.0, 7100.0], "log10_chance_per_collision": {"rev-vdW-DF2": [-1.2, -1.9, -2.4], "r²SCAN+rVV10": [0.0, -0.3, -0.8], "optB88-vdW": [-1.5, -2.2, -2.6], "RPBE": [-14.9, -13.3, -12.1], "range": [14.9, 13.0, 11.3], "range_without_RPBE": [1.5, 1.9, 1.8]}}}, "in_rev-vdW-DF2": {"apart": {"Si(CH3)3(OH)*": "O to 1 W", "Si(CH3)3*": "Si to 3 W; C to 1 W (×2); H to 1 W (×2)", "OH*": "O to 3 W"}, "along_the_path": {"before": {"eV_against_the_top_on_the_structures_mesh": -0.62, "parting_Si5–O14_Å": 1.73, "bonded": "O to 1 W"}, "top": {"eV_against_the_top_on_the_structures_mesh": 0.0, "parting_Si5–O14_Å": 1.85, "bonded": "H to 1 W; O to 2 W"}, "after": {"eV_against_the_top_on_the_structures_mesh": -0.56, "parting_Si5–O14_Å": 2.63, "bonded": "Si to 2 W; C to 1 W; O to 2 W"}}, "at_the_top": {"bonds_to_the_slab_Å": {"H9–W(s)": [2.12], "O14–W(s)": [2.25, 2.36]}, "own_bonds_Å": {"C1–Si5": 1.89, "Si5–C6": 1.9, "Si5–C10": 1.87, "Si5–O14": 1.85}, "bader_charge_e": -0.23, "bader_charges_e": {"C1": -0.7, "Si5": 2.67, "C6": -0.74, "C10": -0.75, "O14": -1.37}, "work_function_eV": {"clean": 5.02, "with_it": 4.07}, "d_band_centre_of_the_bonded_atoms_when_clean_eV": 0.0, "largest_move_of_a_slab_atom_Å": 0.11, "wavenumbers_cm-1": "126i 49 82 89 106 143 172 196 201 227 246 251 285 379 445 604 626 645 664 675 729 738 798 812 825 913 1242 1247 1261 1303 1380 1393 1414 1415 1430 2522 2901 2904 2929 2957 3002 3007 3014 3024 3382", "structure_Å": "C1 0.00 0.00 4.28; H2 0.38 -0.58 5.14; H3 -0.87 0.59 4.63; H4 0.80 0.70 3.98; Si5 -0.44 -1.17 2.86; C6 1.12 -2.27 2.87; H7 2.00 -1.69 3.14; H8 0.90 -3.02 3.66; H9 1.44 -2.97 2.03; C10 -1.93 -2.20 3.34; H11 -2.83 -1.57 3.44; H12 -1.70 -2.65 4.33; H13 -2.17 -3.03 2.66; O14 -1.20 0.19 1.86; H15 -1.23 1.07 2.32; W(s) 0.92 -2.31 0.09; W(s) -2.70 0.28 0.04; W(s) 0.08 0.26 0.02"}}, "notes": ["Si(CH3)3(OH)* is taken as it lands from the gas, with no full bond from its Si to the slab. A form with one may be much lower, and may be the one in which it lands on another face."], "run_times": ["a search for a fragment's poses with the learned potential PET-MAD (79 atoms): 607 s on 16 vCPUs (Intel Xeon).", "a search for a step's saddles with the learned potential PET-MAD (79 atoms): 1,319 s on 16 vCPUs (AMD EPYC).", "rev-vdW-DF2 search for a saddle and its ends in our DFT code, with the learned potential PET-MAD choosing the steps, 2 runs (79 atoms): 1,600 to 2,176 s each on 16 vCPUs (AMD EPYC, Intel Xeon).", "rev-vdW-DF2 relaxation of a slab in our DFT code (64 atoms): 78 s on 16 vCPUs (Intel Xeon).", "rev-vdW-DF2 single point on a slab in our DFT code, with a search for lower electronic states, 3 runs (64 to 79 atoms): 122 to 1,675 s each on 16 vCPUs (AMD EPYC, Intel Xeon).", "r²SCAN+rVV10 single point on a slab in our DFT code, with a search for lower electronic states, 2 runs (64 to 79 atoms): 151 to 165 s each on 16 vCPUs (AMD EPYC).", "optB88-vdW single point on a slab in our DFT code, with a search for lower electronic states, 2 runs (64 to 79 atoms): 45 to 207 s each on 16 vCPUs (AMD EPYC, Intel Xeon).", "RPBE single point on a slab in our DFT code, with a search for lower electronic states, 2 runs (64 to 79 atoms): 29 to 44 s each on 16 vCPUs (AMD EPYC).", "searches for saddles and their ends with a learned potential, and not DFT (79 atoms): 22 s on one shared H100.", "rev-vdW-DF2 force constants of an adsorbate by finite differences in our DFT code, 3 runs (79 atoms): 911 to 3,087 s each on 16 vCPUs (AMD EPYC, Intel Xeon)."]}